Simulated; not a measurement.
{"formula": "MgHg2Te3", "space_group": "Cmc2_1", "property": "spin–orbit splittings at the band edges", "method": {"name": "r²SCAN with spin–orbit coupling", "program": "dft", "known_error": "In our tests on 11 semiconductors with no atom heavier than tellurium, r²SCAN's split-off energies were typically 5% under the measured ones (in Carrier and Wei, arXiv:cond-mat/0403409), while its gaps are usually too narrow, and its spin splittings have had only one test against measurement (Sakano et al., arXiv:1205.3005)."}, "notes": ["The bands, and so the gap, were made self-consistent with spin–orbit coupling, with no atom moved.", "The remaining notes are on the crystal's structure and ground state.", "Without spin–orbit coupling, a narrow gap in r²SCAN+rVV10 of a compound of Sb, Te, Hg or Tl can be too wide as well as too narrow.", "With spin–orbit coupling a gap in r²SCAN+rVV10 is usually too narrow, so it needn't be nearer the real one than the gap without."], "values": {"r²SCAN_gap_without_the_coupling_eV": 0.78, "r²SCAN_gap_with_the_coupling_eV": 0.53, "valence_top_at": "Γ", "conduction_bottom_at": "Γ", "valence_spin_splitting_meV": 0, "valence_spin_splitting_coefficient_α_eV_Å": "under 0.05", "conduction_spin_splitting_meV": 0, "conduction_spin_splitting_coefficient_α_eV_Å": 0.28}, "structure": {"cell": {"a": 13.738, "b": 7.936, "c": 7.547}, "sites": [["Mg", "4a", 0, 0.1654, 0], ["Hg", "8b", 0.167, 0.3314, 0.4991], ["Te", "4a", 0, 0.1616, 0.3684], ["Te", "8b", 0.1642, 0.3326, 0.8743]], "relaxed_in": "r²SCAN+rVV10", "starting_structure": "a calculated one from the Open Quantum Materials Database"}, "ground_state": {"method": "r²SCAN+rVV10", "program": "dft", "energy_above_hull_meV_per_atom": 18, "magnetic_order": "none"}, "notes_on_the_results": {"notes": ["Without the coupling, the valence edge at Γ has three levels within 97 meV. With it, the second pair of levels there lies 59 meV lower than the first, and the third 780 meV lower. The closest fit to one threefold level has a split-off energy of 746 meV. That doesn't count as a value, since without the coupling another level lies 728 meV lower, and the coupling here may be strong enough to mingle the two.", "Without the coupling, the conduction edge isn't a threefold level that lies clear of the other bands, so it gets no split-off energy.", "Spins at the valence edge: the band's two branches lie within 1 meV of each other. Near Γ they have no splitting that is linear in k, or one with a coefficient under 0.05 eV Å. The fit gives about 0.022, which is too small to be resolved here.", "Spins at the conduction edge: the band's two branches lie within 1 meV of each other. Near Γ they part by 2αk, with a linear coefficient α of 0.28 eV Å along [0 1 0], 0.23 along [1 0 0], and next to nothing at right angles to both. The spins circle round the point at right angles to k, in Rashba's pattern. Their component along any one axis makes up at most 60% of their squared length, with each direction of k weighted by its splitting squared. Rashba's pattern makes up 99% of the spins' squared length, with the same weights."]}, "run_times": {"this_property": ["r²SCAN single point, 2 runs (12 atoms): 13 s (3×3×3 k-mesh) and 30 s (90 k-points) on 4 vCPUs (AMD EPYC).", "r²SCAN single point with band energies (12 atoms, 60 k-points, bands at 70 k-points): 19 s on 16 vCPUs (AMD EPYC).", "r²SCAN single point with band energies (12 atoms, 60 k-points, bands at 4 k-points): 24 s on 4 vCPUs (AMD EPYC).", "r²SCAN+SOC single point with band energies (12 atoms, 36 k-points, with a search for the band edges over many further k-points): 1.7 min on 16 vCPUs (AMD EPYC).", "Together these used 37 vCPU-minutes."]}}